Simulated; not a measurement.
{"formula": "CeVO4", "space_group": "I4_1/amd", "property": "relaxed structure and ground state", "method": {"name": "PBE0", "program": "dft", "in_general": "The crystal is relaxed with density functional theory in a plane-wave PAW code, using PBE0, a hybrid functional with a quarter of exact exchange, with spin. DFT starts from a learned potential's guess (PET-MAD or PET-OMat) where that lies near the starting structure, and from the starting structure too where the guess goes far. A few collinear magnetic orders are tried wherever a moment survives, and the relaxation keeps the starting symmetry unless such an order lowers it. All this is at 0 K, for perfectly ordered crystals, without zero-point energy, spin–orbit coupling, a Hubbard U or long-range dispersion forces. Here r²SCAN relaxes each crystal first and searches its magnetic orders. PBE0 then relaxes it again on a coarser k-mesh, and its energy is corrected to the usual mesh by the change that r²SCAN shows between the two. In HSE06, where we tested it, that leaves an error of about 2 meV per atom in an insulator, and up to 20 in a metal. Where both functionals give a crystal no moments and a gap of over 0.15 eV, and r²SCAN shows that the coarser mesh displaces its structure, that is corrected in the same way.", "caveats": ["Elemental Ce has several states of the f electrons in PBE0, and we haven't checked that the lowest is found. So a formation energy is less sure than usual."]}, "notes": ["Ce's 4f electrons are in the valence. Functionals often place such levels poorly, and we haven't tested PBE0 on them.", "Elemental Ce has several states of the f electrons in PBE0, and we haven't checked that the lowest is found. So a formation energy is less sure than usual."], "caution": "Some of these results are doubtful; see the notes after them.", "structure": {"origin_choice": 2, "cell": {"a": 7.399, "c": 6.476}, "sites": [["Ce", "4a", 0, 0.75, 0.125], ["V", "4b", 0, 0.25, 0.375], ["O", "16h", 0, 0.073, 0.208]], "relaxed_in": "PBE0", "starting_structure": "a measured one from the Crystallography Open Database", "before_relaxation": {"space_group": "I4_1/amd", "origin_choice": 2, "cell": {"a": 7.383, "c": 6.485}, "sites": [["Ce", "4a", 0, 0.75, 0.125], ["V", "4b", 0, 0.25, 0.375], ["O", "16h", 0, 0.0717, 0.2066]]}}, "values": {"volume_Å3_per_atom": 14.77, "density_g_per_cm3": 4.78, "band_gap_eV": 2.95, "magnetic_order": "antiferromagnetic", "net_spin_moment_μB_per_formula_unit": 0.0, "largest_atomic_spin_moment_μB": 0.95}, "measured": ["Measured at an unlisted temperature: a = 7.383 Å and c = 6.485 Å (Zeitschrift für Naturforschung B 45, 598, 1990; COD 7223689). The relaxed volume is 0.3% larger. In the measured cell, the relaxed fractional coordinates put every atom within 0.02 Å of its measured place."], "notes_on_the_results": {"notes": ["Relaxed CeVO₄: space group I4_1/amd, 12 atoms in the primitive cell, 14.77 Å³ per atom, 4.78 g/cm³", "Neighbours: Ce has 8 O (4 at 2.45 and 4 at 2.52 Å) [distorted CeO₈ triangular dodecahedron]. V has 4 O at 1.70 Å [VO₄ tetrahedron, angles 101 to 114°]. O has 1 V at 1.70 Å and 2 Ce at 2.45 and 2.52 Å. The shortest Ce–V distance is 3.24 Å.", "Formation energy: −3.192 eV per atom, from double hcp Ce (space group P6_3/mmc, ferromagnetic in the lowest state that our search found in PBE0; PBE0 puts this form 16 meV per atom lower than fcc Ce), bcc V (space group Im-3m) and O₂ molecules.", "Magnetism: antiferromagnetic, with no net moment. Spins are opposed in 1/4 of the Ce–Ce pairs at 4.04 Å. The spins form (101) layers 1.2 to 3.7 Å apart, two up and two down. The moments within atomic spheres, whose radii are about 0.4 of each atom's shortest bond and so grow with it, are Ce ±0.95 μB. r²SCAN's lowest order has no gap, so the orders were also searched in r²SCAN with a U, and its best with opposed spins was then relaxed in PBE0, as were parallel spins. In PBE0 it lies 42 meV per Ce below them.", "The d or f electrons can settle in several states. Started from orbitals that a U had ordered, they end 9 meV per atom lower than from the usual start, before PBE0 moves any atom, and that state is given. The U itself isn't in the result.", "PBE0 began from r²SCAN's result, and ran on a coarser k-mesh. r²SCAN makes this crystal a metal, unlike PBE0, so it can't correct the energy for that mesh, which may leave it off by a few meV per atom.", "r²SCAN had relaxed the crystal to 14.70 Å³ per atom.", "Band gap (PBE0): 2.95 eV on the run's own k-mesh. The search for edges between its points didn't find this state of the orbitals again, so the gap may be smaller."], "on_the_method": {"caveats": ["The search for edges between its points didn't find this state of the orbitals again, so the gap may be smaller."]}}, "run_times": {"this_calculation": ["r²SCAN single point, 12 runs: from 7 s (12 atoms, 5×5×5 k-mesh, light settings) to 2.1 min (24 atoms, 32 k-points, spin-polarised) on 4 vCPUs, summing to 9.5 min.", "r²SCAN single point, 10 runs (spin-polarised): from 24 s (24 atoms, 64 k-points, light settings) to 6.5 min (24 atoms, 250 k-points) on 16 vCPUs, summing to 19 min.", "r²SCAN relaxation, 3 runs (spin-polarised): from 49 s (12 atoms, 6×6×6 k-mesh, 5 steps) to 7.4 min (24 atoms, 108 k-points, 6 steps) on 16 vCPUs, summing to 11 min.", "r²SCAN relaxation (24 atoms, 250 k-points, spin-polarised, 7 steps): 5.5 min on 32 vCPUs (AMD EPYC).", "r²SCAN+U single point, 13 runs: from 9 s (12 atoms, 32 k-points, light settings) to 1.9 min (12 atoms, 6×6×6 k-mesh, spin-polarised) on 4 vCPUs (AMD EPYC), summing to 9.3 min.", "r²SCAN+U search for the lowest filling of the orbitals, 2 runs (12 atoms, 3×3×3 k-mesh, spin-polarised, light settings): 15 to 92 s each on 4 vCPUs (AMD EPYC).", "PBE0 single point, 7 runs (spin-polarised): from 3.4 min (12 atoms, 4×4×4 k-mesh) to 25 min (24 atoms, 32 k-points) on 16 vCPUs, summing to 90 min.", "PBEsol+U single point, 6 runs (spin-polarised): from 7 s (12 atoms, 3×3×3 k-mesh) to 35 s (24 atoms, 9 k-points) on 4 vCPUs (AMD EPYC), summing to 1.7 min.", "PBEsol+U search for the lowest filling of the orbitals, 3 runs (spin-polarised, light settings): from 40 s (12 atoms, 3×3×3 k-mesh) to 2.7 min (24 atoms, 9 k-points) on 4 vCPUs (AMD EPYC), summing to 5.1 min.", "PBE0 relaxation, 3 runs (spin-polarised): from 17 min (12 atoms, 4×4×4 k-mesh, 7 steps) to 30 min (24 atoms, 32 k-points, 5 steps) on 16 vCPUs, summing to 66 min.", "r²SCAN single point with band energies, 2 runs (24 atoms, 256 k-points, spin-polarised): 3.8 min (bands at 34 k-points) and 5.9 min (bands at 208 k-points) on 16 vCPUs.", "PBE0 single point with band energies (24 atoms, 30 k-points, bands at 1 k-point, spin-polarised): 10 min on 16 vCPUs (AMD EPYC).", "Together these used 60 vCPU-hours."]}}